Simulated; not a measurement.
{"formula": "CaCoSi2", "space_group": "R-3m", "property": "magnetic ground state among collinear orders", "method": {"name": "r²SCAN", "program": "dft", "known_error": "On metals of V to Ni other than oxides and halides in our tests, it told rightly whether a magnet has a net moment or is an antiferromagnet in 82 of 96, made strong magnets' net moments 14% too large on average, and gave moments to 13 of 22 that have no magnetic order. Its competing phases and elements may have used any of our builds. Put on one zero, their energies agreed within 0.13 meV per atom in nine of ten, but about one magnetic run in fifty ended in another state."}, "notes": ["The moments are spins alone, and a site's is that within a sphere whose radius is about 0.4 of its atom's shortest bond.", "Moments that are too large can reverse the polarisation's sign, as they do in iron.", "r²SCAN puts the magnetic metals Cr, Fe and Co too low in energy beside many of their compounds, so one that has been made can seem unstable, most of all where that element is among its competing phases.", "In our tests r²SCAN made most magnetic metals' net moments too large, a few by over half. A weak moment can be several times too large, and even a large one may not be real."], "caution": "Some of these results are doubtful; see the notes after them.", "structure": {"cell": {"a": 3.869, "c": 15.853}, "sites": [["Ca", "3a", 0, 0, 0], ["Co", "3b", 0, 0, 0.5], ["Si", "6c", 0, 0, 0.2038]], "relaxed_in": "r²SCAN", "starting_structure": "a calculated one from the Alexandria database"}, "values": {"magnetic_order": "ferromagnetic", "kind_of_order_is_decided_in_this_method": true, "net_moment_μB_per_formula_unit": 0.85, "magnetisation_T": 0.14, "site_moments_μB": {"Co": 0.74}, "spin_polarisation_at_fermi_level_percent": -41, "list_of_orders": [{"order": "parallel spins", "energy_meV_per_magnetic_atom": 0}, {"order": "spins opposed in none of the Co–Co pairs at 3.87 Å and half at 5.74 Å", "energy_meV_per_magnetic_atom": 10.5}, {"order": "spins opposed in none of the Co–Co pairs at 3.87 Å and all at 5.74 Å", "energy_meV_per_magnetic_atom": 23}, {"order": "spins opposed in 2/3 of the Co–Co pairs at 3.87 Å and 1/3 at 5.74 Å (0.2 μB on Co)", "energy_meV_per_magnetic_atom": 49}]}, "ground_state": {"method": "r²SCAN", "program": "dft", "energy_above_hull_meV_per_atom": 54}, "notes_on_the_results": {"notes": ["By their coarse meshes of k-points, the list's energies can be several meV off.", "The polarisation is averaged over about 0.1 eV, and is negative since it favours the minority spin.", "Another structure of this formula, one from Alexandria in space group P2_1/m, lies 37 meV per atom below the crystal.", "This is the lowest state found from seven collinear starts. The list's distances and energies, per Co, are from rougher runs with fewer k-points, on the structure relaxed from parallel spins. With the two compared states relaxed and with the full k-points, the best other state of short period (spins opposed in none of the pairs at 3.87 Å and all at 5.74 Å) lies 23 meV per Co higher. An order that turns over less often, as with two layers up and two down, or unevenly, as with one spin in four, lies closer to parallel spins, at +10.1 meV per Co with the full k-points, but isn't counted as the best other state. The list leaves out the state without moments, which lies at +49."]}}